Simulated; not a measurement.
{"formula": "La2MgO4", "space_group": "Cmce", "property": "elastic stiffness", "method": {"name": "r²SCAN, from the stresses under strains of about 1% with the atoms relaxed, at 0 K", "program": "dft", "known_error": "In our tests of r²SCAN on semiconductors and insulators without moments, the bulk modulus was typically 6% from the measured one (167 crystals), and the shear modulus 4%, mostly too high (57)."}, "notes": ["The constants are the independent ones, in Voigt's notation, with x along a and y in the plane of a and b.", "The first three moduli are a polycrystal's, as Hill's means of Reuss's and Voigt's bounds, and they give the sound speeds and the Debye temperature. The hydrostatic bulk modulus is a single crystal's, in the limit of zero pressure. The minimum conductivity is Cahill's estimate of what vibrations alone would carry in the same solid fully disordered, at high temperature, and isn't the crystal's.", "An elastically stable crystal can still have unstable vibrations.", "The remaining notes are on the crystal's structure and ground state.", "The gap in r²SCAN is typically 20 to 30% too narrow, by our tests."], "values": {"bulk_modulus_GPa": 129, "shear_modulus_GPa": 78.2, "young_modulus_GPa": 195, "poisson_ratio": 0.25, "elastically_stable": true, "elastic_constants_GPa": {"C11": 224, "C12": 94.0, "C13": 60.0, "C22": 263, "C23": 99.8, "C33": 188, "C44": 82.5, "C55": 96.5, "C66": 77.8}, "density_g_per_cm3": 6.32, "hydrostatic_bulk_modulus_GPa": 126, "bulk_modulus_bounds_GPa": [126, 131], "shear_modulus_bounds_GPa": [77.1, 79.4], "universal_anisotropy_index": 0.2, "bulk_over_shear_modulus": 1.64, "young_moduli_along_x_y_z_GPa": [186, 191, 147], "linear_compressibilities_along_x_y_z_per_TPa": [2.91, 1.37, 3.67], "longitudinal_sound_speed_km_per_s": 6.07, "transverse_sound_speed_km_per_s": 3.52, "mean_sound_speed_km_per_s": 3.9, "debye_temperature_K": 485, "minimum_lattice_thermal_conductivity_W_per_m_K": 1.3}, "structure": {"cell": {"a": 5.51, "b": 12.469, "c": 5.601}, "sites": [["La", "8f", 0, 0.1375, 0.4891], ["Mg", "4a", 0, 0, 0], ["O", "8e", 0.25, 0.4861, 0.25], ["O", "8f", 0, 0.1776, 0.0559]], "relaxed_in": "r²SCAN", "starting_structure": "a calculated one from the Alexandria database"}, "ground_state": {"method": "r²SCAN", "program": "dft", "energy_above_hull_meV_per_atom": 35, "magnetic_order": "none"}, "run_times": {"this_property": ["r²SCAN relaxation in a fixed cell for the elastic constants, 7 runs (14 atoms, 120 k-points): from 9 s (2 steps) to 16 s (5 steps) on 16 vCPUs (AMD EPYC), summing to 88 s."]}}